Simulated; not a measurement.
{"formula": "C10H10O2", "space_group": "P-1", "property": "relaxed structure and formation energy", "method": {"name": "r²SCAN+rVV10", "program": "dft", "known_error": "On molecular and organic crystals with hydrogen in our tests, none with a Hubbard U, it put 14 formation energies 0.1 eV per atom below their measured enthalpies, and made volumes 5% too small, on average. Its competing phases and elements may have used any of our builds. Put on one zero, their energies agreed within 0.13 meV per atom in nine of ten, but about one magnetic run in fifty ended in another state."}, "notes": ["The hull is built from a list of measured and predicted phases of these elements, in the same method. Most of those were relaxed by a learned potential and then loosely by DFT, which in a few left the potential's cell as it was.", "The formation energy leaves out zero-point energy, which matters with so much hydrogen.", "The cohesive energy is relative to free atoms, and not to free molecules.", "An organic compound can lie far above the hull and still keep, since its bonds change only over high barriers.", "The groups are judged by their atoms' distances, and leave out bonds to metals.", "A label such as C1 counts that element's sites, in the structure's order.", "The formation energy is relative to graphite, H₂ molecules and O₂ molecules.", "Our list of phases has no other structure of this formula, so none was compared.", "In a crystal of molecules, the gap in r²SCAN+rVV10 was typically 35 to 45% narrower than by G₀W₀ in our tests."], "structure": {"cell": {"a": 7.24, "b": 7.114, "c": 8.724, "alpha": 96.56, "beta": 96.43, "gamma": 116.12}, "sites": [["C", "2i", 0.0387, 0.247, 0.1933], ["C", "2i", 0.0502, 0.2584, 0.0407], ["C", "2i", 0.0772, 0.7586, 0.2369], ["C", "2i", 0.1133, 0.7622, 0.0809], ["C", "2i", 0.2101, 0.2722, 0.3102], ["C", "2i", 0.2325, 0.7759, 0.3568], ["C", "2i", 0.3067, 0.781, 0.051], ["C", "2i", 0.4215, 0.3189, 0.2717], ["C", "2i", 0.4225, 0.7969, 0.3233], ["C", "2i", 0.4603, 0.7995, 0.1697], ["H", "2i", 0.1044, 0.7841, 0.7623], ["H", "2i", 0.1132, 0.2521, 0.6225], ["H", "2i", 0.1958, 0.2857, 0.0025], ["H", "2i", 0.2012, 0.773, 0.4755], ["H", "2i", 0.3352, 0.7808, 0.9318], ["H", "2i", 0.4336, 0.17, 0.2578], ["H", "2i", 0.3909, 0.1857, 0.8549], ["H", "2i", 0.4521, 0.3865, 0.1661], ["H", "2i", 0.4578, 0.1909, 0.5836], ["H", "2i", 0.4588, 0.5708, 0.6294], ["O", "2i", 0.1083, 0.2616, 0.7352], ["O", "2i", 0.1835, 0.2522, 0.4465]], "relaxed_in": "r²SCAN+rVV10", "before_relaxation": {"source": "a measured one from the Crystallography Open Database", "space_group": "P-1", "cell": {"a": 7.35, "b": 7.49, "c": 8.81, "alpha": 97.05, "beta": 95.86, "gamma": 115.34}, "sites": [["C", "2i", 0.0407, 0.252, 0.1951], ["C", "2i", 0.0533, 0.2617, 0.0469], ["C", "2i", 0.0725, 0.7584, 0.2285], ["C", "2i", 0.1079, 0.7592, 0.0752], ["C", "2i", 0.2072, 0.2758, 0.3133], ["C", "2i", 0.2248, 0.7796, 0.3462], ["C", "2i", 0.2984, 0.7794, 0.0466], ["C", "2i", 0.4103, 0.3101, 0.2731], ["C", "2i", 0.4111, 0.8012, 0.3135], ["C", "2i", 0.4486, 0.8008, 0.1632], ["H", "2i", 0.0838, 0.7719, 0.7742], ["H", "2i", 0.1175, 0.2596, 0.6515], ["H", "2i", 0.1783, 0.2843, 0.0178], ["H", "2i", 0.2007, 0.7793, 0.4478], ["H", "2i", 0.3241, 0.7782, 0.9454], ["H", "2i", 0.405, 0.1842, 0.228], ["H", "2i", 0.4253, 0.1851, 0.8588], ["H", "2i", 0.4446, 0.3995, 0.2], ["H", "2i", 0.4874, 0.1838, 0.6067], ["H", "2i", 0.4877, 0.6313, 0.6346], ["O", "2i", 0.1142, 0.264, 0.7446], ["O", "2i", 0.1798, 0.2671, 0.447]]}}, "values": {"formation_energy_eV_per_atom": -0.198, "energy_above_hull_meV_per_atom": 181, "cohesive_energy_eV_per_atom": 5.02, "band_gap_eV": 2.39, "gap_is_direct": false, "least_direct_gap_eV": 2.42, "density_g_per_cm3": 1.37, "volume_Å3_per_atom": 8.96, "magnetic_order": "none", "covalent_groups_of_non_metals_per_formula_unit": {"C10H10O2": 1}, "dimensions_of_bonding": 0, "is_polar": false, "nearest_neighbours_Å": {"H–O": 0.98, "C–H": 1.08, "C–O": 1.24, "C–C": 1.35}, "neighbours": {"C1, C2, C6, C7, C9 and C10": "1 H at 1.08 to 1.09 Å and 2 C at 1.35 to 1.45 Å (C–C–C 120 to 127°)", "C3 and C5": "1 O at 1.24 to 1.34 Å and 2 C at 1.40 to 1.50 Å", "C4": "3 C (1 at 1.40, 1 at 1.42 and 1 at 1.44 Å)", "C8": "3 H at 1.09 Å and 1 C at 1.50 Å", "H1, H3, H4, H5, H6, H7, H8, H9 and H10": "1 C at 1.08 to 1.09 Å", "H2": "1 O at 0.98 Å, facing 1 O at 1.67 Å (O–H···O 166°)", "O1": "1 H at 0.98 Å and 1 C at 1.34 Å", "O2": "1 C at 1.24 Å"}, "lowest_mixture_of_other_formulas": [{"formula": "C", "share_of_atoms": 0.386}, {"formula": "CH4", "space_group": "I-43m", "share_of_atoms": 0.341, "formation_energy_eV_per_atom": -0.258, "structure_is_from": "the Materials Project"}, {"formula": "H2O", "space_group": "R-3", "share_of_atoms": 0.273, "formation_energy_eV_per_atom": -1.067, "structure_is_from": "the Materials Project"}], "energy_above_that_mixture_meV_per_atom": 181}, "measured": ["Measured at an unlisted temperature: a = 7.350 Å, b = 7.490 Å, c = 8.810 Å, α = 97.05°, β = 95.86° and γ = 115.34° (Wang et al., Acta Crystallographica E, 2005; COD 2206059). The relaxed volume is 8.0% smaller. In the measured cell, the relaxed fractional coordinates put every atom but H within 0.13 Å of its measured place, and every H within 0.41 Å. A measured place of H is often rough, above all where it was found with X-rays, which hardly see H and put it too near the atom that it is bonded to.", "Measured: volume 9.74 Å³/atom (293 K, diffraction).", "Measured: volume 9.64 Å³/atom (100 K, diffraction)."], "notes_on_the_results": {"notes": ["DFT reaches this structure both by itself and after a learned potential has taken the relaxation's first steps. No distortion of lower symmetry was looked for, except any that an order of spins or orbitals brings, so the crystal may be unstable against one.", "Its volume ends 8% smaller than in the measured structure from which it began. The calculation leaves out thermal and zero-point expansion.", "The strongest bonds, judged by their lengths, form separate C₁₀H₁₀O₂ groups, and the shortest contact between those is H–O at 1.67 Å. Between atoms other than H it is O–O at 2.63 Å.", "No moments survive from a start with parallel spins.", "The band gap is indirect, from a point near k = (−0.55, 0.19, 0.05) to the zone-boundary point k = (0.5, −0.5, 0). The least direct gap lies at a point near k = (−0.55, 0.42, 0.04). Here k is in the reciprocal axes of the conventional cell."]}, "run_times": {"relaxation_and_ground_state": ["The learned potential PET-MAD, first guess at the structure, which DFT may not use (44 atoms): 26 s on 4 vCPUs (AMD EPYC).", "r²SCAN+rVV10 single point, 2 runs (44 atoms, 3×3×3 k-mesh, spin-polarised): 10 to 11 s each on 16 vCPUs (AMD EPYC).", "r²SCAN+rVV10 relaxation, 4 runs (44 atoms): from 7 s (36 k-points, 2 steps) to 28 s (3×3×3 k-mesh, 17 steps) on 16 vCPUs, summing to 75 s.", "r²SCAN+rVV10 single point with band energies, 3 runs (44 atoms, 36 k-points): from 8 s (bands at 15 k-points) to 16 s (bands at 106 k-points) on 16 vCPUs, summing to 37 s.", "Together these used 37 vCPU-minutes."]}}